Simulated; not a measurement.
{"step": "Cu(acac)2* → Cu(acac)* + acac*", "abbreviations": {"acac": "acetylacetonate, C5H7O2"}, "face": "θ-CuAl₂(001)", "about": "Part of a network of reactions for the thermal atomic layer deposition of CuAl2 on itself. The slab was cut from the crystal at rev-vdW-DF2's lattice (a = 6.044, c = 4.870 Å), and is 7.1 Å thick, with its lowest 55% of atoms held and Al outermost. In rev-vdW-DF2 it had the lowest surface energy of 29 endings of 9 low-index faces that aren't polar, each in its smallest cell, at chemical potentials midway between those of the film's equilibria with its two neighbouring solids. In rev-vdW-DF2's tests of this slab with Cl, CO and an adatom, a finer k-mesh than the energies' moved an energy of adsorption by up to 0.07 eV (5.8%), a wider cell (where the site was the same) by 0.02 eV (1.8%), and more held layers by 0.10 eV (8.0%), where the percentages are of those energies' mean size. The film is taken to be this form of the crystal, though it may grow in another, or be amorphous.", "method": "Plane-wave PAW DFT in our DFT code. rev-vdW-DF2 made the structures and vibrations, from starts that learned potentials proposed, and r²SCAN+rVV10, optB88-vdW and RPBE are single points on those structures. optB88-vdW is close kin to rev-vdW-DF2, so their agreement shows little, and RPBE has no dispersion, so it binds large fragments too weakly. A star marks what is adsorbed. Each fragment is alone in its cell on a clean face, where a film that grows is crowded and rough. Energies are electronic, with no zero-point energy unless they say so. The slab is Al80Cu30, with its lowest 60 atoms held, in a cell of 1.83 nm² by 27.5 Å, with a dipole correction. Its k-mesh is 2×2 shifted for structures and 3×3 for energies, which are extrapolated from a Gaussian smearing of 0.2 eV. Each energy had a search for lower electronic states. rev-vdW-DF2's also tested for a magnet, and the other methods have spin only where it found one. Wavenumbers are with the slab held still, so by the reduced mass the stretch of a bond to one of its atoms is too low, by up to about half where that atom is much the lighter. Reactants and products are each at their lowest found, and apart, from runs that aren't among those timed here. For a metal complex that any cycle doses, a whole silane, H2, O2, O3 and N2O, that is only among the forms in which it lands from the gas. Free molecules and solids were relaxed in rev-vdW-DF2 too, in cells and meshes of their own, and each method has one cutoff for them and the slab. Atoms count as bonded within 1.22 times the sum of their covalent radii plus 0.1 Å, and hollows of different stacking aren't told apart.", "search": "The learned potential PET-MAD began 32 scans, and refined the lowest, which it also tried at 24 other places. Another learned potential climbed from 32 copies of the lowest tops. DFT tried 3 of the lowest paths, and a lower one may exist. Moves between sites and conformers are taken to be faster than the step. One calculator jumped between all these structures, which is the likely cause of any warning on its trajectory's energy.", "known_errors": ["Against 15 barriers of small molecules on Ru, Rh, Ir and NiAl, derived from measurements (three are those of functionals that match molecular beams, one of them RPBE), the mean absolute error was 0.41 eV (46% of the mean size) in rev-vdW-DF2, 0.50 (55%) in r²SCAN+rVV10, 0.35 (39%) in optB88-vdW and 0.16 (18%) in RPBE. On average rev-vdW-DF2 put the 7 from the gas 0.56 eV (77%) too low, the 5 splittings on the surface 0.29 eV (31%) too low and the 3 recombinations 0.28 eV (22%) too high. In rev-vdW-DF2, 29 differences between them of over 0.2 eV (0.87 on average) were 58% off, and 86% had the right sign. So rev-vdW-DF2 missed our pass mark (0.2 eV and 25%, with differences under 50% off and 85% right in sign). RPBE met it. Trends between faces are barely tested. No measured case had a halogen, a precursor or a large ligand, or was on Mo or a silicide.", "In all 26 whole reactions that were checked against tabulated enthalpies (of metal halides, carbonyls and RuO₄), all four methods put the way from the gaseous precursor to the film too far uphill, by a mean 1.6 to 1.9 eV a molecule (47% to 57% of the mean size). Their spread doesn't show this error, and how it's shared among the steps is unknown.", "A random 162 steps were searched again on PET-MAD alone, about three times as hard and from another seed. In rev-vdW-DF2 its top was over 0.1 eV lower (about 14% of a typical barrier) in 24, and that much higher in 11. Only 10 of the lower ones were converged saddles that lead to the products, and those were at most 0.5 eV lower.", "As a test of the program alone, VASP made r²SCAN+rVV10 single points on the same structures for 1099 steps of smaller fragments without spin. Its barriers differed from our DFT code's by a mean 0.004 eV (0.6% of their mean size), and by at most 0.03."], "outcome": "The top is a saddle that was converged on DFT's forces, with a negative curvature along its mode. DFT relaxations from its two sides gave the structures before and after it. Those could stop at 0.05 eV/Å, so either may be a shelf and no true minimum. The Cu–O distance is already 2.24 Å in the minimum before this saddle, which is past what counts as a bond. ", "top_above_the_reactants_eV": {"rev-vdW-DF2": 0.43, "r²SCAN+rVV10": 0.55, "optB88-vdW": 0.45, "RPBE": 0.27, "range": "0.28 eV, 66% of their mean size (0.12 eV without RPBE)"}, "top_above_the_free_molecule_eV": {"rev-vdW-DF2": -4.19, "r²SCAN+rVV10": -4.18, "optB88-vdW": -4.51, "RPBE": -1.93, "range": "2.58 eV, 70% of their mean size (0.33 eV without RPBE)", "signs": "agree"}, "reaction_energy_eV": {"rev-vdW-DF2": -1.49, "r²SCAN+rVV10": -1.41, "optB88-vdW": -1.62, "RPBE": -1.33, "range": "0.29 eV, 20% of their mean size (0.21 eV without RPBE)", "signs": "agree"}, "rates": {"about": "By transition-state theory, at kT/h over the highest in free energy of the top and the two sides, with no tunnelling, diffusion or count of equivalent paths. Where two fragments meet, a constant is per site, and is to be multiplied by both coverages. The adsorbate's atoms vibrate harmonically on a rigid slab, with imaginary modes and those under 50 cm⁻¹ raised to that, which understates the entropy of what is loosely bound.", "°C": [200, 300, 400], "forward": {"rev-vdW-DF2_zero_point_change_to_the_top_eV": -0.02, "rev-vdW-DF2_prefactor_over_the_top_at_300_°C_per_s": "5.9e+12", "log10_rate_constant_per_s": {"rev-vdW-DF2": [8.3, 9.1, 9.7], "r²SCAN+rVV10": [7.1, 8.1, 8.8], "optB88-vdW": [8.2, 9.0, 9.6], "RPBE": [10.0, 10.5, 10.9], "range": [2.9, 2.4, 2.1], "range_without_RPBE": [1.2, 1.0, 0.9]}}, "backward": {"rev-vdW-DF2_zero_point_change_to_the_top_eV": -0.03, "rev-vdW-DF2_prefactor_over_the_top_at_300_°C_per_s": "7.2e+14", "log10_rate_constant_per_s": {"rev-vdW-DF2": [-5.4, -1.8, 0.7], "r²SCAN+rVV10": [-5.8, -2.1, 0.5], "optB88-vdW": [-6.9, -3.1, -0.3], "RPBE": [-2.0, 1.0, 3.1], "range": [4.9, 4.1, 3.4], "range_without_RPBE": [1.5, 1.3, 1.0]}}, "from_the_gas": {"about": "Of an ideal gas that is trapped at every collision, and then either leaves or takes this step, on 15 sites a nm².", "collisions_per_site_and_s_at_10_Pa": [5000.0, 4500.0, 4200.0], "log10_chance_per_collision": {"rev-vdW-DF2": [0.0, 0.0, 0.0], "r²SCAN+rVV10": [0.0, 0.0, 0.0], "optB88-vdW": [0.0, 0.0, 0.0], "RPBE": [0.0, 0.0, 0.0], "range": [0.0, 0.0, 0.0], "range_without_RPBE": [0.0, 0.0, 0.0]}}}, "in_rev-vdW-DF2": {"apart": {"Cu(acac)2*": "Cu to 4 Al and 1 Cu; O to 1 Al (×3); C to 1 Al; O to 2 Al", "Cu(acac)*": "Cu to 3 Al; O to 1 Al; C to 1 Al; O to 2 Al", "acac*": "C to 1 Al (×2); O to 2 Al; O to 1 Al"}, "along_the_path": {"before": {"eV_against_the_top_on_the_structures_mesh": -0.06, "parting_Cu1–O29_Å": 2.24, "bonded": "Cu to 4 Al and 1 Cu; C to 1 Al (×2); O to 2 Al; O to 1 Al (×2)"}, "top": {"eV_against_the_top_on_the_structures_mesh": 0.0, "parting_Cu1–O29_Å": 2.38, "bonded": "Cu to 2 Al and 1 Cu; C to 1 Al (×2); O to 2 Al; O to 1 Al (×2)"}, "after": {"eV_against_the_top_on_the_structures_mesh": -0.3, "parting_Cu1–O29_Å": 2.6, "bonded": "Cu to 3 Al; C to 1 Al (×2); O to 2 Al; O to 1 Al (×2)"}}, "at_the_top": {"bonds_to_the_slab_Å": {"Cu1–Al(s)": [2.4, 2.4], "Cu1–Cu(s)": [2.42], "C6–Al(s)": [2.02], "O7–Al(s)": [1.85, 1.99], "C8–Al(s)": [2.17], "O21–Al(s)": [1.83], "O29–Al(s)": [1.85]}, "own_bonds_Å": {"C2–C6": 1.52, "C6–O7": 1.5, "C6–C8": 1.55, "C8–C10": 1.45, "C10–C11": 1.51, "Cu1–O15": 1.94, "C10–O15": 1.27, "C16–C20": 1.5, "C20–O21": 1.29, "C20–C22": 1.4, "C22–C24": 1.4, "C24–C25": 1.5, "C24–O29": 1.3}, "bader_charge_e": -3.6, "bader_charges_e": {"Cu1": -0.15, "C2": 0.03, "C6": -0.17, "O7": -1.41, "C8": -0.5, "C10": 0.81, "C11": -0.0, "O15": -1.13, "C16": 0.01, "C20": 0.73, "O21": -1.36, "C22": -0.03, "C24": 0.7, "C25": 0.01, "O29": -1.35}, "work_function_eV": {"clean": 4.06, "with_it": 3.4}, "d_band_centre_of_the_bonded_atoms_when_clean_eV": -3.83, "largest_move_of_a_slab_atom_Å": 0.88, "wavenumbers_cm-1": "36 40 45 57 72 85 95 102 106 117 128 134 152 155 162 169 179 186 220 235 261 277 284 297 318 361 389 415 455 490 508 537 549 605 608 623 693 736 798 806 910 914 933 941 971 992 1000 1002 1007 1010 1011 1074 1101 1183 1184 1243 1317 1337 1341 1342 1346 1352 1392 1403 1408 1412 1420 1423 1427 1433 1457 1508 1517 2897 2914 2915 2924 2933 2955 2974 2984 2990 2996 3044 3044 3046 3100", "structure_Å": "Cu1 0.00 0.00 1.37; C2 -3.23 -2.88 3.11; H3 -3.02 -3.84 3.61; H4 -4.30 -2.87 2.85; H5 -3.03 -2.05 3.81; C6 -2.38 -2.75 1.85; O7 -2.76 -1.44 1.24; C8 -0.87 -2.91 2.17; H9 -0.74 -3.97 2.44; C10 -0.22 -2.07 3.16; C11 0.56 -2.73 4.27; H12 -0.13 -3.23 4.96; H13 1.15 -1.98 4.81; H14 1.22 -3.50 3.85; O15 -0.24 -0.80 3.13; C16 4.25 -1.19 3.88; H17 5.13 -1.38 3.24; H18 3.77 -2.17 4.04; H19 4.58 -0.78 4.84; C20 3.31 -0.28 3.15; O21 2.78 -0.77 2.08; C22 3.10 1.03 3.61; H23 3.68 1.34 4.48; C24 2.24 2.01 3.08; C25 2.23 3.40 3.64; H26 1.22 3.64 4.00; H27 2.46 4.11 2.83; H28 2.96 3.54 4.45; O29 1.37 1.79 2.14; Cu(s) 0.65 -0.59 -0.89; Al(s) 0.91 1.98 0.36; Al(s) -1.73 -0.71 -0.12; Al(s) -2.75 -3.97 0.29; Al(s) -4.47 -1.16 0.26; Al(s) 0.37 -2.90 0.39; Al(s) 2.88 -0.56 0.26"}}, "notes": ["Whatever has over nine atoms other than H is in a wider cell than the rest. Each energy is taken against its own cell's clean slab."], "doubts": ["Some of these results are doubtful; see the notes after them."], "notes_on_the_results": {"doubts": ["Cu(acac)2* moves an atom of the slab by 0.89 Å, so it doesn't simply lie on the face as that was cut.", "Cu(acac)* moves distant atoms of the slab by up to 0.51 Å, so its energy may include a change of the face itself.", "acac* moves an atom of the slab by 0.8 Å, so it doesn't simply lie on the face as that was cut.", "On a rigid slab the saddle has no imaginary mode, so its lowest one is left out of the rates.", "The top moves an atom of the slab by 0.88 Å, so it doesn't simply lie on the face as that was cut.", "On PET-MAD the molecule broke as it landed in 29 of 64 tries, so it probably also has a faster way to split than this one."]}, "run_times": ["a search for a fragment's poses with the learned potential PET-MAD (139 atoms): 1,261 s on 16 vCPUs (AMD EPYC).", "a search for a step's saddles with the learned potential PET-MAD (139 atoms): 2,091 s on 16 vCPUs (AMD EPYC).", "rev-vdW-DF2 search for a saddle and its ends in our DFT code, with the learned potential PET-MAD choosing the steps, 6 runs (139 atoms): 348 to 3,470 s each on 16 vCPUs (AMD EPYC).", "rev-vdW-DF2 relaxation of a slab in our DFT code (110 atoms): 31 s on 16 vCPUs (AMD EPYC).", "rev-vdW-DF2 single point on a slab in our DFT code, with a search for lower electronic states, 3 runs (110 to 139 atoms): 26 to 369 s each on 16 vCPUs (AMD EPYC).", "r²SCAN+rVV10 single point on a slab in our DFT code, with a search for lower electronic states, 2 runs (110 to 139 atoms): 165 to 187 s each on 16 vCPUs (AMD EPYC).", "optB88-vdW single point on a slab in our DFT code, with a search for lower electronic states, 2 runs (110 to 139 atoms): 61 to 100 s each on 16 vCPUs (AMD EPYC).", "RPBE single point on a slab in our DFT code, with a search for lower electronic states, 2 runs (110 to 139 atoms): 47 to 98 s each on 16 vCPUs (AMD EPYC).", "searches for saddles and their ends with a learned potential, and not DFT (139 atoms): 57 s on one shared H100.", "rev-vdW-DF2 force constants of an adsorbate by finite differences in our DFT code, 5 runs (139 atoms): 981 to 1,398 s each on 16 vCPUs (AMD EPYC)."]}